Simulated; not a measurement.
{"formula": "YbPt2B", "space_group": "P6_222", "property": "magnetic moments under pressure", "method": {"name": "r²SCAN, from cells of slightly less and more volume with the shape and atoms relaxed, at 0 K", "program": "dft", "known_error": "In our tests of r²SCAN on three strongly magnetic metals, the net moment's fall with pressure was within 12% of the measured one in two of them, but three times too small in YFe₂, and in 29 crystals whose d ln m/d ln V was 1 or more, another meta-GGA found no magnetic order in half, and typically differed by a factor of two in the rest."}, "notes": ["The values leave out spin–orbit coupling.", "The remaining notes are on the crystal's structure and ground state.", "r²SCAN binds trivalent Yb too weakly, by about 0.6 eV for each Yb atom beyond its usual error, and divalent YbCl₂ by 0.4, in our tests against measurement. It also puts Yb's filled 4f levels too high, which narrows the gap of a compound of divalent Yb or closes it.", "r²SCAN can give a metal moments that are too large, or that the real one lacks, and can choose the wrong order."], "caution": "Some of these results are doubtful; see the notes after them.", "values": {"log_moment_slope_with_log_volume": null, "hydrostatic_bulk_modulus_GPa": null}, "structure": {"cell": {"a": 5.378, "c": 7.694}, "sites": [["Yb", "3c", 0.5, 0, 0], ["Pt", "6i", 0.1482, 0.2964, 0], ["B", "3d", 0.5, 0, 0.5]], "relaxed_in": "r²SCAN", "starting_structure": "a calculated one from the Materials Project"}, "ground_state": {"method": "r²SCAN", "program": "dft", "energy_above_hull_meV_per_atom": 0, "magnetic_order": "ferrimagnetic", "kind_of_order_is_decided_in_this_method": false}, "notes_on_the_results": {"notes": ["Under pressure the cell's shape doesn't follow smoothly, so the numbers that follow may be far off, and don't count as results. With 2% less and more volume (steps of 0.02 in ln V), and the shape and atoms relaxed, in the same magnetic order, the pressure changes by +3.45 and −3.10 GPa, which is a bulk modulus of 164 GPa. Each 1% of volume changes a by 0.34% and c by 0.32%. The integral of the spin density's size, which is 0.12 μB per atom, changes by +0.23% when squeezed and by −1.89% when stretched, but some spins turn over, so no slope is given.", "Its elastic constants didn't settle whether the structure is mechanically stable, and these results are for it with its symmetry kept.", "The remaining notes are on the crystal's structure and ground state.", "The magnetic order is undecided, since the lowest states are too close to rank with confidence."]}, "run_times": {"this_property": ["r²SCAN relaxation in a fixed cell, with its SCF unconverged, 7 runs (12 atoms, 567 k-points, spin-polarised): 4.3 to 5.7 min each on 16 vCPUs (AMD EPYC), summing to 35 min.", "r²SCAN relaxation in a fixed cell, 8 runs (12 atoms, 567 k-points, spin-polarised): from 10 min to 32 min (both of those: 4 steps) on 16 vCPUs (AMD EPYC), summing to 3.3 h.", "Together these used 62 vCPU-hours."]}}